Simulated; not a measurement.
{"formula": "ScTi2Ir2", "space_group": "Cmcm", "property": "electric field gradients and quadrupole couplings", "method": {"name": "r²SCAN", "program": "dft", "known_error": "These runs use the DFT code's usual PAW data, as the ground state did."}, "notes": ["The gradients are for atoms at rest. Vzz is the tensor's principal value of largest size. A coupling is the size of eQVzz/h, for the isotope's tabulated quadrupole moment Q (Stone, IAEA, INDC(NDS)-0833, 2021). A site's number counts its element's sites in the structure's order.", "Spin–orbit coupling is left out, which can move the gradients at and beside Ir. In our tests it moved some heavy elements' by next to nothing, and Bi's in Bi₂Se₃ by over half.", "The gradients are those of the magnetic state, whose order, uneven filling of the orbitals or slight distortion can give a site a gradient or an asymmetry that the structure's symmetry forbids. Where it makes a site's atoms differ, the largest is given. An NQR line leaves out the hyperfine field of that order, which would split it.", "The remaining notes are on the crystal's structure and ground state.", "r²SCAN can give a metal moments that are too large, or that the real one lacks, and can choose the wrong order."], "caution": "Some of these results are doubtful; see the notes after them.", "structure": {"cell": {"a": 3.223, "b": 22.485, "c": 4.418}, "sites": [["Sc", "4c", 0, 0.1461, 0.25], ["Ti", "4c", 0, 0.7581, 0.25], ["Ti", "4c", 0, 0.9518, 0.25], ["Ir", "4c", 0, 0.3557, 0.25], ["Ir", "4c", 0, 0.5445, 0.25]], "relaxed_in": "r²SCAN", "starting_structure": "a calculated one from the Alexandria database"}, "values": {"sites": {"Sc": {"Vzz_1e21_V_per_m2": -1.64, "asymmetry": 0.2, "isotope": "45Sc", "quadrupole_coupling_size_MHz": 8.74, "highest_NQR_line_MHz": 1.86}, "Ti1": {"Vzz_1e21_V_per_m2": -3.34, "asymmetry": 0.65, "isotope": "49Ti", "quadrupole_coupling_size_MHz": 19.9, "highest_NQR_line_MHz": 4.08}, "Ti2": {"Vzz_1e21_V_per_m2": 0.84, "asymmetry": 0.17, "isotope": "49Ti", "quadrupole_coupling_size_MHz": 5.02, "highest_NQR_line_MHz": 1.07}, "Ir1": {"Vzz_1e21_V_per_m2": -10.8, "asymmetry": 0.91, "Vzz_axis": "along b", "isotope": "191Ir", "quadrupole_coupling_size_MHz": 213, "highest_NQR_line_MHz": 120}, "Ir2": {"Vzz_1e21_V_per_m2": 10.3, "asymmetry": 0.79, "Vzz_axis": "along a", "isotope": "191Ir", "quadrupole_coupling_size_MHz": 202, "highest_NQR_line_MHz": 111}}}, "ground_state": {"method": "r²SCAN", "program": "dft", "energy_above_hull_meV_per_atom": 95, "magnetic_order": "ferromagnetic", "kind_of_order_is_decided_in_this_method": false}, "notes_on_the_results": {"notes": ["By Löwdin's projections in the DFT code, Ir1's d orbitals hold 8.06 electrons, and dxy + dx²−y² − (dxz + dyz)/2 − dz² is +0.06, with z along the axis of Vzz; Ir2's d orbitals hold 8.03 electrons, and dxy + dx²−y² − (dxz + dyz)/2 − dz² is −0.06, with z along the axis of Vzz. These counts move charge from anions to cations, so they compare only between sites with like neighbours, and to about 0.03 electron. A positive imbalance makes Vzz more positive, but uneven p orbitals, which aren't counted, often outweigh it.", "The gradient at Ir1 and Ir2 is less sure than the known error says.", "At Sc, Ti1 and Ti2, a coarser mesh of k-points may change the gradient by up to a quarter, or by 0.04 × 10²¹ V/m² where it is small.", "Where the asymmetry is near 1, Vzz's sign and axis say little.", "The remaining notes are on the crystal's structure and ground state.", "The magnetic order is undecided, since the lowest states are too close to rank with confidence."]}, "run_times": {"this_property": ["r²SCAN single point with electric field gradients (10 atoms, 2,500 k-points, spin-polarised): 4.5 min on 16 vCPUs (Intel Xeon).", "r²SCAN single point with electric field gradients on a coarser k-mesh as a check (10 atoms, 1,280 k-points, spin-polarised): 2.3 min on 16 vCPUs (Intel Xeon).", "r²SCAN single point (10 atoms, 800 k-points, spin-polarised): 64 s on 16 vCPUs (Intel Xeon).", "Together these used 2.1 vCPU-hours."]}}